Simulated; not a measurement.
{"formula": "Pd2Pt2Cu", "space_group": "R-3m", "property": "plasma frequency and Fermi velocity", "method": {"name": "r²SCAN", "program": "The DFT code and BoltzTraP2 26.3.1", "known_error": "In our tests on 28 metals, its plasma frequencies missed the measured ones by 13% in the median and were mostly too high, most of all in the magnets Fe and FeSn, at 1.7 and 2.6 times the measured."}, "notes": ["BoltzTraP2 interpolated the bands from 2000 irreducible k-points. The sums over the Fermi surface are at 300 K, without spin–orbit coupling. The plasma frequency is Drude's, unscreened. All electrons are taken to have one mean free path λ, which isn't calculated. Correlations that make electrons heavier are left out."], "values": {"plasma_frequency_eV": 4.3, "rms_fermi_velocity_1e5_m_per_s": 2.92, "resistivity_times_mean_free_path_1e-16_ohm_m2": 9.0, "lowest_plasma_frequency_eV": 4.05, "highest_plasma_frequency_eV": 4.76, "resistivity_times_mean_free_path_along_best_axis_1e-16_ohm_m2": 8.01, "resistivity_times_mean_free_path_along_worst_axis_1e-16_ohm_m2": 9.59}, "structure": {"cell": {"a": 4.376, "c": 13.243}, "sites": [["Pd", "6c", 0, 0, 0.3962], ["Pt", "6c", 0, 0, 0.1917], ["Cu", "3a", 0, 0, 0]], "relaxed_in": "r²SCAN", "starting_structure": "a calculated one from the Alexandria database"}, "ground_state": {"method": "r²SCAN", "program": "dft", "energy_above_hull_meV_per_atom": 96, "magnetic_order": "none"}, "notes_on_the_results": {"notes": ["The plasma frequency is 4.05 eV in the ab plane and 4.76 along c, with a root mean square of 4.30. On their own k-mesh, these sums have 1.22 states per eV and atom at the Fermi level.", "The resistivity times λ is 9.59 × 10⁻¹⁶ Ω m² in the ab plane and 8.01 along c, with a harmonic mean of 9.00."]}, "run_times": {"this_property": ["r²SCAN single point with band energies, 5 runs (5 atoms, 675 k-points): from 16 s (bands at 146 k-points) to 34 s (bands at 320 k-points) on 4 vCPUs (Intel Xeon), summing to 2.0 min.", "r²SCAN single point with band energies, 3 runs (5 atoms, 675 k-points): from 6 s (bands at 786 k-points) to 11 s (bands at 1,000 k-points) on 16 vCPUs, summing to 26 s.", "BoltzTraP2, band interpolation and Boltzmann transport, 4 runs (5 atoms): from 8 s (4 bands, 146 irreducible k-points) to 27 s (5 bands, 2,000 irreducible k-points) on 4 vCPUs (AMD EPYC), summing to 59 s.", "Together these used 19 vCPU-minutes."]}}